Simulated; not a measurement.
{"formula": "Cs3As", "space_group": "P6_3cm", "property": "relaxed structure and ground state", "method": {"name": "r²SCAN0", "program": "dft", "in_general": "The crystal is relaxed with density functional theory in a plane-wave PAW code, using r²SCAN0, a hybrid of r²SCAN with a quarter of exact exchange, with spin. DFT starts from a learned potential's guess (PET-MAD or PET-OMat) where that lies near the starting structure, and from the starting structure too where the guess goes far. A few collinear magnetic orders are tried wherever a moment survives, and the relaxation keeps the starting symmetry unless such an order lowers it. All this is at 0 K, for perfectly ordered crystals, without zero-point energy, spin–orbit coupling, a Hubbard U or long-range dispersion forces. Here r²SCAN relaxes each crystal first and searches its magnetic orders. r²SCAN0 then relaxes it again on a coarser k-mesh, and its energy is corrected to the usual mesh by the change that r²SCAN shows between the two. In HSE06, where we tested it, that leaves an error of about 2 meV per atom in an insulator, and up to 20 in a metal. Where both functionals give a crystal no moments and a gap of over 0.15 eV, and r²SCAN shows that the coarser mesh displaces its structure, that is corrected in the same way.", "caveats": ["r²SCAN0 is meant for wide gaps. In our tests, those that it put under 5 eV were 0.8 eV too wide on average."]}, "values": {"volume_Å3_per_atom": 47.44, "density_g_per_cm3": 4.14, "formation_energy_eV_per_atom": -0.413, "band_gap_eV": 1.27, "least_direct_gap_eV": 1.33, "magnetic_order": "none"}, "structure": {"cell": {"a": 10.829, "c": 11.211}, "sites": [["Cs", "2a", 0, 0, 0], ["Cs", "4b", "1/3", "2/3", 0.1339], ["Cs", "6c", 0.2911, 0, 0.2463], ["Cs", "6c", 0.3697, 0, 0.9157], ["As", "6c", 0.3274, 0, 0.5801]], "relaxed_in": "r²SCAN0", "starting_structure": "a measured one from the Crystallography Open Database", "before_relaxation": {"space_group": "P6_3cm", "cell": {"a": 10.783, "c": 11.147}, "sites": [["Cs", "2a", 0, 0, 0], ["Cs", "4b", "1/3", "2/3", 0.1258], ["Cs", "6c", 0.2957, 0, 0.2427], ["Cs", "6c", 0.3669, 0, 0.9112], ["As", "6c", 0.3284, 0, 0.5773]]}}, "measured": ["Measured at an unlisted temperature: a = 10.783 Å and c = 11.147 Å (Hirt and Deiseroth, Zeitschrift für Kristallographie - New Crystal Structures 218, 6, 2003; COD 8100296). The relaxed volume is 1.4% larger. In the measured cell, the relaxed fractional coordinates put every atom within 0.05 Å of its measured place."], "notes_on_the_results": {"notes": ["Relaxed Cs₃As: space group P6_3cm, 24 atoms in the primitive cell, 47.44 Å³ per atom, 4.14 g/cm³", "Neighbours: Cs1 has 3 As at 3.66 Å [CsAs₃, with angles of 114°]. Cs2 has 3 As at 3.69 Å [CsAs₃, with angles of 117°]. Cs3 has 3 As (1 at 3.76 and 2 at 3.85 Å) and 1 Cs at 3.80 Å [CsAs₃, with angles of 106 and 121°; 1 more As at 4.53 Å]. Cs4 has 4 As (1 at 3.76, 1 at 3.79 and 2 at 4.22 Å) and 7 Cs at 3.80 to 4.21 Å [CsAs₄ tetrahedron, uneven bonds, angles 93 to 126°]. As has 10 Cs at 3.66 to 4.22 Å.", "Formation energy: −0.413 eV per atom, from bcc Cs (space group Im-3m) and grey As (space group R-3m).", "Magnetism: no moments.", "r²SCAN had relaxed the crystal to 47.81 Å³ per atom.", "Band gap (r²SCAN0): 1.27 eV, indirect, from M to Γ. The least direct gap is 1.33 eV, at Γ. On this structure r²SCAN's gap is 0.33 eV, and its least direct gap is 0.35 eV. r²SCAN0 is meant for wide gaps. In our tests, those that it put under 5 eV were 0.8 eV too wide on average."]}, "run_times": {"this_calculation": ["r²SCAN single point, 3 runs (24 atoms): from 24 s (2×2×2 k-mesh) to 3.7 min (18 k-points, spin-polarised) on 4 vCPUs, summing to 4.5 min.", "r²SCAN single point, 2 runs (24 atoms): 36 s (3×3×3 k-mesh, spin-polarised, light settings) and 56 s (4×4×4 k-mesh) on 16 vCPUs (Intel Xeon).", "r²SCAN relaxation, 2 runs (24 atoms): 53 s (3×3×3 k-mesh, 6 steps) and 58 s (4×4×4 k-mesh, 2 steps) on 16 vCPUs (Intel Xeon).", "r²SCAN0 relaxation (24 atoms, 2×2×2 k-mesh, 4 steps): 60 s on 32 vCPUs (AMD EPYC).", "r²SCAN single point with band energies, 2 runs (24 atoms, 3×3×3 k-mesh): 51 s (bands at 25 k-points) and 57 s (bands at 39 k-points) on 16 vCPUs (Intel Xeon).", "r²SCAN0 single point (24 atoms, 2×2×2 k-mesh): 19 s on 32 vCPUs (AMD EPYC).", "r²SCAN0 single point with band energies (24 atoms, 2×2×2 k-mesh, bands at 1 k-point): 23 s on 32 vCPUs (AMD EPYC).", "Together these used 2.6 vCPU-hours."]}}